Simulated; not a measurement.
{"formula": "BaFe2Se3", "space_group": "Pm", "property": "refractive index and optical absorption", "method": {"name": "r²SCAN+rVV10 by independent particles, moved to HSE06's gap, without excitons, local fields, phonons or spin–orbit coupling", "program": "dft", "known_error": "We have no test on magnets, and in our tests on 54 other crystals with direct gaps over 1.2 eV, it missed the refractive index measured below the gap by 3% on average."}, "notes": ["HSE06 can open a false gap in a magnetic chalcogenide, pnictide or intermetallic compound of V, Cr, Fe, Co or Ni that is really a metal, or make a real gap far too wide: in one of our tests three times the measured one.", "The onsets share the error of HSE06's gap. In our tests on 44 magnetic insulators of 3d metals, HSE06 missed the measured gap, mostly an edge of absorption, by 0.7 eV on average, and was usually too wide.", "The remaining notes are on the crystal's structure and ground state.", "r²SCAN's large moments can open a gap in a chalcogenide or pnictide of Fe, Co or Ni that is really a metal, as FeSe is, though a real gap may also be over twice as wide.", "r²SCAN+rVV10 can choose the wrong magnetic order, or give one to a crystal that really has none."], "caution": "Some of these results are doubtful; see the notes after them.", "structure": {"cell": {"a": 7.526, "b": 5.403, "c": 7.591, "beta": 106.54}, "sites": [["Ba", "1a", 0, 0, 0], ["Ba", "1b", 0.3607, 0.5, 0.6459], ["Fe", "2c", 0.5244, 0.234, 0.2003], ["Fe", "2c", 0.8362, 0.2366, 0.457], ["Se", "1a", 0.102, 0, 0.4536], ["Se", "1a", 0.4504, 0, 0.9199], ["Se", "1a", 0.5674, 0, 0.4957], ["Se", "1b", 0.2673, 0.5, 0.1927], ["Se", "1b", 0.7815, 0.5, 0.1848], ["Se", "1b", 0.912, 0.5, 0.7267]], "relaxed_in": "r²SCAN+rVV10", "starting_structure": "a calculated one from the Materials Project"}, "values": {"refractive_index_at_long_wavelengths": 2.76, "electronic_permittivity": 7.6, "refractive_index_at_589_nm": 3.58, "refractive_index_at_589_nm_by_polarisation": {"at 29° from c": 3.06, "at 45° from a": 3.69, "along b": 3.93}, "birefringence_at_long_wavelengths": 0.277, "birefringence_at_589_nm": 0.863, "abbe_number": null, "onset_of_direct_absorption_at_1_per_μm_eV": 2.0, "onset_above_band_gap_eV": 0.03, "onset_of_direct_absorption_at_10_per_μm_eV": 2.19, "direct_absorption_at_589_nm_per_μm": 2.3, "efficiency_of_an_ideal_solar_cell_0.5_μm_thick_by_direct_absorption_percent": 21.9}, "ground_state": {"method": "r²SCAN+rVV10", "program": "dft", "energy_above_hull_meV_per_atom": 0, "magnetic_order": "antiferromagnetic"}, "notes_on_the_results": {"notes": ["Every transition is moved up by 1.05 eV, which makes the least direct gap 1.98 eV, as in HSE06. That is also its band gap, to within 0.02 eV.", "The transition across r²SCAN+rVV10's least direct gap is weak: its Kane energy 2|p|²/m is 0.05 eV, as a mean over polarisations. The first transition at that point whose mean Kane energy is 1 eV or more lies 2.56 eV higher.", "Some polarisation reaches 1 per μm at 1.98 eV, and at 2.07 eV all of them do, a spread of 0.09 eV. The first polarisation lies at 30° from a and the last along b, 90° apart.", "Up to 9 eV, the mean ε₂, smoothed, has peaks of 5.5 at 2.4 eV, 8.9 at 3.3 eV and 6.9 at 6.3 eV.", "Light of 589 nm lies above the direct gap, so the index there is the real part of a complex one, which we haven't tested and which can change fast with the wavelength. The mean index doesn't rise from 656 nm to 486, where it is 3.21 and 3.06, so it has no Abbe number.", "Sunlight (AM1.5G) offers 15.3 mA/cm² above the band gap of 1.97 eV, of which a film 500 nm thick on a mirror, with no reflection at its front, absorbs 14.2. With only the radiative loss of a perfect absorber with that gap, a film's efficiency would be 21.9%. That is as uncertain as the absorption near the edge.", "The shift exceeds the gap that it corrects, so the strength of the absorption near the edge is uncertain. Where that absorption is strong, the index is uncertain too, even at long wavelengths. In a magnet one shift for all transitions is crude, and those within an ion's own shell, which colour many such crystals, are missing.", "The remaining notes are on the crystal's structure and ground state.", "The crystal's relaxation began in space group Cmcm with 12 atoms in the primitive cell, and didn't keep that symmetry."]}, "run_times": {"this_property": ["HSE06 single point with band energies (24 atoms, 12 k-points, bands at 3 k-points, spin-polarised): 2.1 min on 32 vCPUs (AMD EPYC).", "r²SCAN+rVV10 single point with independent-particle optics, 2 runs (24 atoms, 64 k-points, spin-polarised): 2.0 min (1 k-point for the optics, 96 empty bands) and 65 min (168 empty bands) on 16 vCPUs (AMD EPYC).", "Together these used 19 vCPU-hours."]}}